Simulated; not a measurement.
{"material": "amorphous Hf₈₁Si₁₀Zr₉ oxide", "family": "amorphous high-κ oxides", "design": {"base": "Hf", "second": "Si", "second_percent": 10, "third": "Zr", "third_percent": 9, "fourth": null, "fourth_percent": 0, "nitrogen": 0}, "nominal_atomic_percent": {"Hf": 27.0, "O": 66.67, "Si": 3.33, "Zr": 3.0}, "method": "One cell of this glass, which learned potentials quenched from the melt and DFT then relaxed. One cell's values scatter about the glass's. Springs kept the hot anions from pairing. So fast a quench leaves more disorder than a real glass has, and the composition may really crystallise or unmix. VASP then calculated the cells in r²SCAN+rVV10 at one k-point, without spin. A cell counts as relaxed if no force is over 0.15 eV/Å. A learned potential proposes how the ions follow a strain or a field, and directions in which it slides are pinned. That can leave one cell's modulus a fifth too high. The moduli are Voigt's averages, an upper bound. Neighbours are counted within 1.32 times the cation's usual distance to its three nearest anions, and their means are over the cations. The mean bond length averages each kind of bond's median. The formation energy is from the elements' crystals and molecules, whose runs had their own cutoff and k-meshes, with no correction. The electrons' responses are plain r²SCAN's. The spectrum is of independent electrons on a finer mesh, with the empty bands raised by HSE06's shift. Tauc's line is fitted where α is 30,000 to 200,000 per cm, and no gap is given where it ends well below the cells' lowest transitions. The index is at 633 nm, from ε∞ in a finite field, with that spectrum's dispersion.", "check_against_measurements": {"summary": "Against measurements on dense films and bulk glasses of oxides and oxynitrides, this method's mean error, and its root-mean-square error in a change, were: density 1% low and 5% (45 cases); Young's modulus 18% low and 21% (29 cases); index 1% high and 3% (34 cases); dielectric constant κ 3% low and 37% (76 cases); Tauc gap 13% low and 23% (31 cases, and 1 with no value). Over amorphous materials of all sorts, they were 1% high and 2% for 50 bond lengths, and 1% high and 13% for 53 coordination numbers. No formation energy or thermal conductivity was compared.", "properties": {"density": {"bar": "met", "least_change_taken_as_resolved": "12%"}, "Young's modulus": {"bar": "missed, with an error in a change of 21% (23% among films), against a bar of 11% and 64% for predicting no change", "least_change_taken_as_resolved": "26%"}, "refractive index": {"bar": "missed, with an error in a change of 4.1% among films, against a bar of 3.5% and 19% for predicting no change", "least_change_taken_as_resolved": "7%"}, "dielectric constant κ": {"bar": "missed, with an error in a change of 37% (45% among films), against a bar of 15% and 90% for predicting no change", "least_change_taken_as_resolved": "57%"}, "Tauc gap": {"bar": "missed, with an error in a change of 23%, against a bar of 9% and 39% for predicting no change", "least_change_taken_as_resolved": "26%"}, "mean bond length": {"bar": "missed, with an error in a change of 2.7% among films, against a bar of 2% and 22% for predicting no change", "least_change_taken_as_resolved": "4%"}, "mean coordination number": {"bar": "missed, with an error in a change of 13% (15% among films), against a bar of 10% and 69% for predicting no change", "least_change_taken_as_resolved": "17%"}}}, "atoms_in_the_cell": {"Hf": 27, "O": 66, "Si": 3, "Zr": 3}, "density_g_per_cm3": 8.476, "youngs_modulus_gpa": 147.164, "mean_coordination": 6.152, "mean_bond_length_angstrom": 2.081, "formation_energy_ev_per_atom": -3.654, "bulk_modulus_gpa": 143.745, "shear_modulus_gpa": 55.351, "failures": [], "structure_from_the_learned_potential": {"cubic_cell_side_angstrom": 10.708, "positions_angstrom": {"Hf": [[5.773, 6.659, 9.745], [10.077, 0.521, 10.305], [9.744, 6.955, 9.316], [8.85, 2.948, 2.073], [7.809, 1.555, 7.349], [6.652, 2.361, 4.343], [0.701, 1.737, 7.157], [3.849, 0.991, 2.779], [7.143, 5.601, 2.022], [2.621, 0.507, 10.446], [6.148, 9.948, 5.563], [6.294, 1.009, 0.137], [7.619, 3.952, 9.864], [4.992, 8.654, 1.626], [2.714, 7.419, 9.542], [7.874, 8.828, 0.132], [3.549, 7.069, 6.468], [9.724, 4.331, 5.557], [2.869, 3.579, 5.277], [8.313, 7.394, 5.157], [9.54, 9.367, 7.235], [6.078, 4.78, 6.423], [4.84, 9.683, 8.402], [0.187, 8.31, 1.309], [0.963, 1.795, 3.082], [1.156, 6.538, 4.167], [1.044, 9.706, 4.794]], "O": [[9.692, 9.014, 5.124], [2.939, 2.676, 3.512], [10.024, 6.322, 4.767], [10.029, 7.473, 7.427], [6.073, 4.881, 0.218], [6.877, 2.315, 8.95], [4.439, 7.944, 3.396], [2.918, 9.41, 9.145], [3.727, 10.181, 1.379], [10.12, 1.437, 1.483], [6.547, 7.375, 1.006], [4.608, 0.568, 9.71], [5.307, 0.718, 4.228], [7.732, 0.699, 5.399], [1.115, 4.761, 5.337], [2.202, 6.388, 7.89], [7.168, 3.095, 6.192], [0.861, 3.697, 8.287], [1.099, 2.228, 5.206], [7.394, 2.578, 0.639], [6.137, 0.235, 7.378], [3.182, 5.839, 4.433], [9.285, 7.321, 0.63], [9.647, 2.786, 6.897], [7.201, 9.043, 4.113], [7.731, 1.324, 2.871], [9.533, 9.102, 9.42], [8.643, 4.677, 0.973], [4.56, 7.468, 8.254], [7.995, 5.528, 6.036], [0.842, 8.406, 3.216], [0.894, 7.355, 10.275], [9.421, 0.574, 8.057], [4.477, 9.056, 6.356], [4.952, 2.123, 1.427], [0.67, 10.413, 6.668], [8.051, 0.161, 10.337], [2.642, 4.669, 1.619], [9.21, 9.492, 1.707], [7.077, 3.826, 3.026], [9.599, 2.643, 9.891], [7.616, 8.785, 6.674], [5.119, 5.507, 2.605], [2.187, 1.503, 1.447], [3.3, 2.901, 9.97], [2.747, 2.597, 7.073], [9.243, 3.194, 4.107], [0.681, 4.627, 10.615], [7.807, 6.693, 3.419], [0.304, 3.667, 2.368], [0.739, 6.244, 2.12], [5.024, 3.526, 5.02], [6.344, 5.022, 8.41], [2.339, 0.139, 3.833], [1.945, 7.914, 5.513], [10.477, 0.342, 3.864], [4.069, 7.521, 0.307], [3.965, 4.955, 6.845], [6.06, 8.918, 9.727], [7.726, 7.072, 9.411], [6.449, 10.052, 1.394], [5.441, 6.483, 5.293], [3.797, 5.427, 9.807], [9.35, 4.931, 8.979], [1.1, 1.102, 9.212], [0.902, 10.02, 0.406]], "Si": [[10.509, 3.886, 9.475], [1.054, 4.785, 1.483], [4.622, 6.389, 3.832]], "Zr": [[8.623, 10.367, 3.445], [4.197, 3.963, 0.711], [2.85, 4.21, 8.446]]}}, "structure_relaxed_by_dft": {"cubic_cell_side_angstrom": 10.689, "positions_angstrom": {"Hf": [[5.753, 6.661, 9.723], [10.063, 0.518, 10.289], [9.726, 6.933, 9.3], [8.832, 2.947, 2.054], [7.787, 1.546, 7.332], [6.67, 2.37, 4.321], [0.703, 1.723, 7.146], [3.841, 1.002, 2.779], [7.157, 5.617, 2.0], [2.619, 0.481, 10.434], [6.121, 9.944, 5.541], [6.29, 1.026, 0.13], [7.6, 3.97, 9.831], [4.989, 8.641, 1.651], [2.704, 7.391, 9.535], [7.86, 8.817, 0.131], [3.527, 7.051, 6.458], [9.708, 4.322, 5.55], [2.871, 3.573, 5.267], [8.301, 7.376, 5.171], [9.527, 9.347, 7.225], [6.063, 4.765, 6.408], [4.825, 9.661, 8.38], [0.177, 8.288, 1.32], [0.956, 1.788, 3.077], [1.154, 6.519, 4.157], [1.047, 9.685, 4.787]], "O": [[9.674, 8.999, 5.109], [2.933, 2.681, 3.493], [10.004, 6.301, 4.764], [9.968, 7.432, 7.391], [6.068, 4.89, 0.221], [6.863, 2.316, 8.936], [4.411, 7.94, 3.419], [2.906, 9.382, 9.141], [3.719, 10.163, 1.394], [10.1, 1.427, 1.479], [6.532, 7.383, 1.008], [4.602, 0.555, 9.696], [5.303, 0.725, 4.218], [7.725, 0.698, 5.377], [1.113, 4.743, 5.317], [2.183, 6.371, 7.874], [7.142, 3.082, 6.193], [0.868, 3.672, 8.264], [1.105, 2.219, 5.199], [7.379, 2.599, 0.628], [6.116, 0.24, 7.362], [3.179, 5.821, 4.433], [9.255, 7.301, 0.634], [9.624, 2.767, 6.879], [7.168, 9.019, 4.102], [7.707, 1.32, 2.842], [9.513, 9.071, 9.392], [8.643, 4.682, 0.949], [4.53, 7.46, 8.238], [7.975, 5.5, 6.025], [0.869, 8.389, 3.212], [0.885, 7.333, 10.268], [9.399, 0.564, 8.044], [4.46, 9.04, 6.34], [4.952, 2.126, 1.432], [0.674, 10.381, 6.665], [8.042, 0.169, 10.312], [2.63, 4.675, 1.636], [9.194, 9.477, 1.708], [7.071, 3.841, 3.002], [9.581, 2.625, 9.872], [7.599, 8.786, 6.655], [5.119, 5.52, 2.585], [2.18, 1.495, 1.446], [3.323, 2.909, 9.966], [2.754, 2.582, 7.063], [9.194, 3.169, 4.11], [0.684, 4.61, 10.589], [7.812, 6.682, 3.422], [0.288, 3.66, 2.367], [0.705, 6.235, 2.113], [5.024, 3.527, 4.987], [6.312, 5.013, 8.393], [2.339, 0.147, 3.837], [1.925, 7.89, 5.511], [10.461, 0.337, 3.857], [4.081, 7.543, 0.3], [3.956, 4.939, 6.827], [6.082, 8.889, 9.665], [7.715, 7.013, 9.406], [6.433, 10.036, 1.368], [5.442, 6.471, 5.286], [3.781, 5.436, 9.808], [9.34, 4.912, 8.94], [1.105, 1.1, 9.199], [0.902, 9.985, 0.405]], "Si": [[10.491, 3.865, 9.449], [1.044, 4.778, 1.482], [4.617, 6.379, 3.831]], "Zr": [[8.603, 10.347, 3.449], [4.206, 3.975, 0.746], [2.858, 4.187, 8.441]]}}, "run_times": ["melt and quench on the learned potential PET-MAD-S 1.6 (with VASP's single points, to correct its pressure), 6 runs (99 to 102 atoms): 3,829 to 8,338 s each on 4 vCPUs (AMD EPYC, Intel Xeon).", "r²SCAN+rVV10 relaxation in VASP, 6 runs (99 to 102 atoms): 359 to 936 s each on 16 vCPUs (AMD EPYC, Intel Xeon).", "r²SCAN response to a field in VASP, 4 runs (99 to 102 atoms): 1,202 to 1,828 s each on 16 vCPUs (AMD EPYC).", "r²SCAN+rVV10 force constants in VASP, 4 runs (99 to 102 atoms): 517 to 1,114 s each on 16 vCPUs (AMD EPYC, Intel Xeon).", "r²SCAN+rVV10 elastic constants in VASP, 5 runs (99 to 102 atoms): 779 to 1,365 s each on 16 vCPUs (AMD EPYC, Intel Xeon).", "HSE06 levels in VASP, 4 runs (99 to 102 atoms): 232 to 307 s each on 16 vCPUs (AMD EPYC, Intel Xeon).", "r²SCAN optical spectrum in VASP, 4 runs (99 to 102 atoms): 457 to 744 s each on 16 vCPUs (Intel Xeon).", "r²SCAN+rVV10 elastic constants in VASP, with no result: 1,584 s on 16 vCPUs (AMD EPYC)."]}